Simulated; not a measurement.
{"formula": "Tm2NiSn6", "space_group": "Cmmm", "property": "optical response and colour of a metal", "method": {"name": "r²SCAN", "program": "our DFT code", "known_error": "In our tests on 21 metals, its reflectance near 633 nm missed the measured one by 4 percentage points in the median, but by 19 to 28 in copper, TiN and AuAl₂, and in an earlier test by 38 in VN."}, "notes": ["The spectrum is that of independent particles, without local fields or spin–orbit coupling. The free electrons' damping isn't calculated, but taken as 0.1 eV. The transitions between bands are smeared by 0.1 eV, and their lifetimes, which would smooth peaks and dips, are left out.", "A reflectance is a flat surface's at normal incidence, and the colour is that of its mirror reflection in daylight. They and ε are means over polarisations. The film is free-standing and has that mean ε, and the sunlight is AM1.5G. The sphere is far smaller than the wavelength, and a value for a range is a mean over photon energy. The dip is the lowest clear local minimum from 390 to 750 nm, and its place is only rough.", "The 4f electrons of Tm are held in the core, so every transition from or to them is missing.", "The lowest plasmon is taken as the first energy at which ε₁ rises through zero with an ε₂ under 2, or under 5 if that zero is sharp. The strongest peak of energy loss can lie far higher. Over 8 eV ε₁ often grazes zero, so the plasmon can be many eV wide, and another zero could have counted. Its energy hasn't been tested against measurement.", "The remaining notes are on the crystal's structure and ground state.", "Tm is calculated as trivalent, with its 4f electrons held in the core, so their moment and levels are left out. Its PAW file is pslibrary's, regenerated with an added f projector that was set by agreement with VASP.", "The ground state's values with spin–orbit coupling are our DFT code's without it, plus the changes that VASP finds in r²SCAN, since our DFT code can't add it with our PAW files that hold 4f electrons in the core."], "structure": {"cell": {"a": 4.307, "b": 22.588, "c": 4.363}, "sites": [["Tm", "4i", 0, 0.1765, 0], ["Ni", "2c", 0.5, 0, 0.5], ["Sn", "4i", 0, 0.4309, 0], ["Sn", "4j", 0, 0.0699, 0.5], ["Sn", "4j", 0, 0.2942, 0.5]], "relaxed_in": "r²SCAN", "starting_structure": "a calculated one from the Materials Project"}, "values": {"unscreened_plasma_energy_of_free_electrons_eV": 4.65, "least_unscreened_plasma_energy_over_polarisations_eV": 2.8, "polarisation_of_plasmon_and_onset": "along a", "lowest_plasmon_eV": 14.31, "interband_onset_eV": null, "reflectance_percent": {"450 nm": 54, "550 nm": 58, "633 nm": 62, "650 nm": 62}, "permittivity_at_633_nm": {"ε1": -5.1, "ε2": 25}, "dip_in_reflectance": {"wavelength_nm": 460, "reflectance_percent": 54}, "interband_ε2": {"0.5 eV": 56, "0.75 eV": 52, "1 eV": 33, "1.25 eV": 31, "1.5 eV": 33, "2 eV": 24, "3 eV": 18, "5 eV": 7.7}, "plasmonic_quality_−ε1/ε2_at_633_nm": 0.21, "colour_CIELAB": {"L*": 81, "a*": 2, "b*": 3, "C*": 4}, "sunlight_absorbed_by_an_opaque_piece_percent": 37, "daylight_through_a_10_nm_film_percent": 20, "width_of_hyperbolic_range_eV": 0.0, "absorption_of_a_small_sphere_in_water_um2_per_um3": {"400 to 700 nm": 13, "700 to 1350 nm": 4.1}, "mean_interband_ε2_from_800_to_2500_nm": 40}, "ground_state": {"method": "r²SCAN", "program": "our DFT code", "energy_above_hull_meV_per_atom": 0, "magnetic_order_without_4f_moments": "none"}, "notes_on_the_results": {"notes": ["The free electrons' plasma energy is 4.65 eV (5.7 along a, 2.8 along b and 5.0 along c). The plasmon is given for light polarised along a, where the crystal conducts best. With the transitions between bands, the lowest plasmon lies at 14.31 eV, where that polarisation's ε₁ rises through zero and ε₂, with the free electrons' part, is 0.24.", "For light polarised along a, the ε₂ of the transitions between bands is already over 1 at 0.3 eV, the lowest energy that is looked at, so no onset is given. A clear window, in which it stays under 1 just above the plasmon, is looked for only where the plasmon lies under 5 eV.", "At 633 nm, by axis, ε is −8.8 + 23i along a, 0.62 + 30i along b and −7.0 + 21i along c. Depending on the polarisation, it reflects 64% along a, 60% along b and 62% along c, a contrast of 4 points.", "The absorption of a small sphere of it in water has no strong, clear peak between 0.5 and 5 eV, but rises to 67 μm² per μm³ by 5 eV. The sphere's plasmon needs ε₁ near −3.5 and a small ε₂.", "From 1.03 eV to 2.12 eV, ε₁ is negative for one polarisation and positive for another, and that is the widest of several such stretches. But to count as hyperbolic it has to be larger in size than ε₂ in both, and no such range is 0.05 eV wide. Within that stretch it comes nearest at 1.17 eV, where ε is −10 + 32i along a, 8.8 + 28i along b and −5.3 + 35i along c."]}, "run_times": {"this_property": ["Our DFT code, r²SCAN single point with independent-particle optics (9 atoms, 280 k-points, 75 empty bands): 19 min on 4 vCPUs (AMD EPYC)."]}}